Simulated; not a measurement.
{"formula": "Ba3AlGe3", "space_group": "Imm2", "property": "optical response and colour of a metal", "method": {"name": "r²SCAN", "program": "dft", "known_error": "In our tests on 21 metals, its reflectance near 633 nm missed the measured one by 4 percentage points in the median, but by 19 to 28 in copper, TiN and AuAl₂, and in an earlier test by 38 in VN."}, "notes": ["The spectrum is that of independent particles, without local fields or spin–orbit coupling. The free electrons' damping isn't calculated, but taken as 0.1 eV. The transitions between bands are smeared by 0.1 eV, and their lifetimes, which would smooth peaks and dips, are left out.", "A reflectance is a flat surface's at normal incidence, and the colour is that of its mirror reflection in daylight. They and ε are means over polarisations. The film is free-standing and has that mean ε, and the sunlight is AM1.5G. The sphere is far smaller than the wavelength, and a value for a range is a mean over photon energy.", "The lowest plasmon is taken as the first energy at which ε₁ rises through zero with an ε₂ under 2, or under 5 if that zero is sharp. The strongest peak of energy loss can lie far higher. Over 8 eV ε₁ often grazes zero, so the plasmon can be many eV wide, and another zero could have counted. Its energy hasn't been tested against measurement."], "structure": {"cell": {"a": 4.305, "b": 5.102, "c": 19.826}, "sites": [["Ba", "2a", 0, 0, 0], ["Ba", "2a", 0, 0, 0.3661], ["Ba", "2b", 0, 0.5, 0.6757], ["Al", "2b", 0, 0.5, 0.2462], ["Ge", "2a", 0, 0, 0.5441], ["Ge", "2a", 0, 0, 0.8143], ["Ge", "2b", 0, 0.5, 0.1181]], "relaxed_in": "r²SCAN", "starting_structure": "a calculated one from the Alexandria database"}, "values": {"unscreened_plasma_energy_of_free_electrons_eV": 2.37, "least_unscreened_plasma_energy_over_polarisations_eV": 0.85, "polarisation_of_plasmon_and_onset": "along a", "lowest_plasmon_eV": 10.75, "interband_onset_eV": null, "reflectance_percent": {"450 nm": 43, "550 nm": 40, "633 nm": 38, "650 nm": 37}, "permittivity_at_633_nm": {"ε1": 9.3, "ε2": 11}, "interband_ε2": {"0.5 eV": 22, "0.75 eV": 17, "1 eV": 12, "1.25 eV": 9.9, "1.5 eV": 8.9, "2 eV": 11, "3 eV": 14, "5 eV": 6.4}, "colour_CIELAB": {"L*": 69, "a*": -1, "b*": -4, "C*": 4}, "sunlight_absorbed_by_an_opaque_piece_percent": 59, "daylight_through_a_10_nm_film_percent": 33, "width_of_hyperbolic_range_eV": 0.04, "absorption_of_a_small_sphere_in_water_um2_per_um3": {"400 to 700 nm": 12, "700 to 1350 nm": 7.3}, "mean_interband_ε2_from_800_to_2500_nm": 13}, "ground_state": {"method": "r²SCAN", "program": "dft", "energy_above_hull_meV_per_atom": 13, "magnetic_order": "none"}, "notes_on_the_results": {"notes": ["The free electrons' plasma energy is 2.37 eV (3.6 along a, 1.9 along b and 0.8 along c). The plasmon is given for light polarised along a, where the crystal conducts best. That polarisation's ε₁ first rises through zero at 1.08 eV, but with an ε₂ of 7.3 that is too damped to count as a plasmon. The lowest zero that is sharp, or has little loss, is the plasmon at 10.75 eV.", "Up to 8 eV, the mean ε₂ of the transitions between bands has a local peak of 15 at 2.6 eV. For light polarised along a, the ε₂ of the transitions between bands is already over 1 at 0.3 eV, the lowest energy that is looked at, so no onset is given. A clear window, in which it stays under 1 just above the plasmon, is looked for only where the plasmon lies under 5 eV.", "At 633 nm, depending on the polarisation, it reflects 40% along a, 33% along b and 41% along c, a contrast of 8 points.", "Between 0.5 and 5 eV, a small sphere of it in water absorbs with its most prominent peak at 1.04 eV, where its cross-section for each volume is 9.0 μm² per μm³ and ε is −2.3 + 8.0i for the polarisation that absorbs most. By 5 eV that cross-section has risen further, to 82. The sphere's plasmon needs ε₁ near −3.5 and a small ε₂.", "From 2.89 eV to 4.89 eV, ε₁ is negative for one polarisation and positive for another, and that is the widest of several such stretches. But to count as hyperbolic it has to be larger in size than ε₂ in both, and no such range is 0.05 eV wide. Within that stretch it comes nearest at 3.60 eV, where ε is −4.6 + 9.5i along a, 5.2 + 8.8i along b and −0.77 + 13i along c."]}, "run_times": {"this_property": ["r²SCAN single point with independent-particle optics (7 atoms, 320 k-points, 160-point k-mesh for the optics, 113 bands, k·p interpolation between the k-points): 1.8 min on 4 vCPUs (AMD EPYC)."]}}